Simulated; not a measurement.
{"formula": "Y2ZnAl2", "space_group": "C2/m", "property": "plasma frequency and Fermi velocity", "method": {"name": "r²SCAN", "program": "The DFT code and BoltzTraP2 26.3.1", "known_error": "In our tests on 28 metals, its plasma frequencies missed the measured ones by 13% in the median and were mostly too high, most of all in the magnets Fe and FeSn, at 1.7 and 2.6 times the measured."}, "notes": ["BoltzTraP2 interpolated the bands from 257 irreducible k-points. The sums over the Fermi surface are at 300 K, without spin–orbit coupling. The plasma frequency is Drude's, unscreened. All electrons are taken to have one mean free path λ, which isn't calculated. Correlations that make electrons heavier are left out.", "These are the figures of the magnetic order that is given, and can change much with that order.", "The remaining notes are on the crystal's structure and ground state.", "r²SCAN can give a metal moments that are too large, or that the real one lacks, and can choose the wrong order."], "caution": "The crystal's structure or ground state is in some doubt; see the notes after the results.", "structure": {"cell": {"a": 10.749, "b": 4.436, "c": 10.557, "beta": 117.63}, "sites": [["Y", "4i", 0.0127, 0, 0.3302], ["Y", "4i", 0.1842, 0, 0.0974], ["Zn", "4i", 0.2738, 0, 0.653], ["Al", "4i", 0.3579, 0, 0.4366], ["Al", "4i", 0.4864, 0, 0.119]], "relaxed_in": "r²SCAN", "starting_structure": "a calculated one from the Alexandria database"}, "values": {"plasma_frequency_eV": 2.64, "rms_fermi_velocity_1e5_m_per_s": 3.76, "resistivity_times_mean_free_path_1e-16_ohm_m2": 28.7, "lowest_plasma_frequency_eV": 2.46, "highest_plasma_frequency_eV": 2.76, "resistivity_times_mean_free_path_along_best_axis_1e-16_ohm_m2": 26.8, "resistivity_times_mean_free_path_along_worst_axis_1e-16_ohm_m2": 33.1, "spin_polarisation_of_current_percent": 17}, "ground_state": {"method": "r²SCAN", "program": "dft", "energy_above_hull_meV_per_atom": 0, "magnetic_order": "ferromagnetic", "kind_of_order_is_decided_in_this_method": false}, "notes_on_the_results": {"notes": ["The plasma frequency is 2.76 eV at 5° from [10−1], 2.69 along b and 2.46 at 4° from [101], with a root mean square of 2.64.", "The resistivity times λ is 26.8 × 10⁻¹⁶ Ω m² at 2° from [10−1], 26.9 along b and 33.1 at 4° from [101], with a harmonic mean of 28.7.", "The mean plasma frequency is 2.02 eV for the majority spin and 1.70 eV for the minority spin, which add in squares. In these sums the two spins have 0.28 and 0.14 states per eV and atom, with root-mean-square velocities of 3.56 and 4.12 × 10⁵ m/s. With one relaxation time, the current's spin polarisation is 17%, in favour of the majority spin.", "The remaining notes are on the crystal's structure and ground state.", "The magnetic order is undecided, since the lowest states are too close to rank with confidence."]}, "run_times": {"this_property": ["r²SCAN single point with band energies, 3 runs (10 atoms, 512 k-points, spin-polarised): from 32 s (bands at 128 k-points) to 41 s (bands at 257 k-points) on 16 vCPUs (AMD EPYC), summing to 1.8 min.", "BoltzTraP2, band interpolation and Boltzmann transport, 2 runs (10 atoms, 14 bands): 3 s (128 irreducible k-points) and 4 s (257 irreducible k-points) on 4 vCPUs (AMD EPYC).", "Together these used 29 vCPU-minutes."]}}